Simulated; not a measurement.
{"material": "amorphous SiO₂/largely crystalline HfO₂ with an oxide layer of 75% B and 25% Li", "family": "dipole layers between amorphous silica and largely crystalline hafnia", "design": {"dopant": "Li", "codopant": "B", "share": 75}, "added_cations_1e14_per_cm2": {"B": 5.44, "Li": 1.81}, "method": "Learned potentials made this structure. NEP89 quenched the two films, and PET-MAD relaxed them, and then, with every mass set to 25 u, melted the middle of the stack at 5000 K, held it at 3200 K for 4.5 ps, cooled it to 1400 K in 9 ps and then to 100 K, and relaxed it. r²SCAN at 500 eV (PAW, Γ point, dipole correction) then relaxed it for up to 12 steps, towards 0.12 eV/Å. Atoms tagged 0 stayed where the potentials put them, and those tagged 2 moved as one body. The undoped stacks' and crystalline oxides' values were calculated beforehand in the DFT code, with the same PAW files. A threshold shift is the vacuum step of a blank, which is the same stack with a layer of HfO₂, less this stack's.", "check_against_measurements": "This method missed its check: for six elements, differences between mean shifts were 0.32 V off, where 0.25 was allowed and predicting no change gives 0.44. That supports a large change's direction, and not its size. The other quantities are unchecked. No measured shift was compared for B. No measured shift was compared for Li.", "limits": "There is no silicon channel, gate metal or fixed charge, and the layer was put at the interface by hand. The potentials have no explicit long-range electrostatics. PET-MAD's energies favour large dipoles more than r²SCAN's do, so it probably exaggerates differences between layers. The slab's free faces can set its gap. The melt's height is fixed by an assumed volume for each oxide, which the added thickness mostly repeats.", "note": "This is one small glass. Its step scatters from glass to glass by 0.6 to 1.2 V, depending on the layer, so only the mean of many is a prediction. A state's shares are as the DFT code divides it among the atoms, and another division would give other shares.", "zero_of_the_shifts": "The blank only adds HfO₂ to HfO₂, which should shift nothing, yet its vacuum step lies 0.26 ± 0.05 V from that of the stack with no layer, for an unknown cause. So the zero of these shifts is unsure by about that much, and those from the blank were mostly more negative than the measured ones.", "threshold_shift_of_all_cells_V": {"mean": -0.619, "standard_error": 0.096, "cells": 128, "mean_from_the_stack_with_no_layer": -0.355}, "r2SCAN": {"vacuum_step_hafnia_less_silica_eV": 1.429, "slab_gap_eV": 2.841, "highest_filled_state_shares": {"O": 0.96, "Si": 0.0, "Hf": 0.04, "B": 0.0, "Li": 0.0}, "lowest_empty_state_shares": {"O": 0.69, "Si": 0.29, "Hf": 0.0, "B": 0.0, "Li": 0.02}, "threshold_shift_V": -3.022, "largest_force_left_eV_per_angstrom": 0.092, "dopants": {"B": {"effective_coordination_number": 2.95, "oxygen_bond_angstrom": 1.367, "share_of_its_oxygens_on_Si": 0.17, "share_of_its_oxygens_on_Hf": 0.83}, "Li": {"effective_coordination_number": 3.87, "oxygen_bond_angstrom": 2.076, "share_of_its_oxygens_on_Si": 0.75, "share_of_its_oxygens_on_Hf": 0.38}}, "Si_O_Si_bridges": 46, "oxygens_on_one_Si": 4, "O_O_bonds": 0}, "structure_from_the_learned_potentials": {"cell_angstrom": [10.5, 10.5, 28.0], "elements": "O O O Si O O Si O O Si Si Si O O Si Si O Si O Si O Si Si Si O O Si O Si O O O Si Si O O Si O O Si O O Si O O O O O O O O O O Si O Si Si O O Si O O O O O O O O Si O O O O O O O Hf Hf Hf Hf Hf Hf O Hf O Hf O O O O Hf O Hf O O O Hf O O Hf O O O O O O Hf Hf O O O O Hf Hf O O O O O O O O O O Hf O O O O O Hf Hf Hf Hf O Hf O Hf O O O O O Hf O O B B O O B O O Li O O B O O B Li B", "tags": "100100001000001110111101111100100010100001000010111100110001100001110101211222212111111212221122221122111111212121212111212221212211222212121221111111111111111111", "positions_angstrom": [[1.266, 0.036, 12.548], [1.394, 6.51, 7.259], [8.62, 4.161, 5.002], [0.611, 6.737, 10.751], [8.257, 10.079, 8.542], [5.277, 7.773, 5.474], [3.845, 8.242, 6.042], [9.301, 0.424, 6.44], [5.006, 8.311, 10.005], [4.896, 7.31, 8.752], [1.675, 0.043, 8.628], [8.517, 4.153, 8.13], [9.757, 8.275, 7.173], [2.667, 0.768, 7.591], [8.504, 10.346, 10.199], [7.032, 2.521, 10.862], [3.745, 1.684, 12.24], [6.628, 7.547, 6.328], [4.393, 5.873, 9.312], [1.974, 9.453, 11.559], [3.962, 2.041, 9.656], [7.568, 7.906, 12.057], [4.367, 3.67, 6.045], [4.647, 8.073, 11.603], [9.923, 0.406, 10.779], [10.058, 5.681, 11.422], [8.567, 5.155, 11.02], [1.005, 8.12, 11.502], [2.022, 5.938, 5.877], [6.277, 7.185, 7.895], [8.17, 8.844, 10.814], [3.202, 4.806, 5.91], [3.911, 0.792, 6.58], [8.727, 9.536, 7.091], [6.479, 2.815, 9.359], [3.847, 7.892, 7.646], [0.405, 1.272, 11.828], [3.892, 2.138, 5.622], [4.679, 3.568, 7.634], [0.535, 7.675, 7.98], [0.061, 2.708, 6.171], [8.166, 3.616, 11.355], [7.195, 4.681, 5.672], [7.486, 8.92, 6.26], [1.434, 8.998, 8.224], [0.747, 5.16, 5.16], [10.146, 2.082, 12.972], [3.81, 9.864, 5.799], [10.337, 7.176, 9.363], [7.487, 0.967, 10.773], [6.043, 8.309, 12.346], [1.501, 2.217, 11.013], [7.202, 4.192, 7.21], [10.064, 4.243, 5.822], [7.571, 6.379, 11.416], [3.485, 5.587, 10.65], [5.148, 2.332, 8.563], [7.341, 6.294, 5.611], [0.371, 0.977, 8.426], [3.118, 2.492, 10.983], [2.159, 10.286, 10.156], [2.702, 7.331, 5.287], [9.688, 4.899, 7.273], [8.979, 2.593, 8.247], [5.714, 4.137, 5.194], [1.963, 6.019, 10.303], [3.415, 4.075, 11.115], [8.377, 5.148, 9.392], [9.943, 1.676, 7.295], [4.117, 6.549, 11.787], [5.21, 1.019, 7.576], [3.455, 9.056, 12.049], [10.005, 0.745, 22.998], [0.586, 6.667, 17.728], [8.704, 3.746, 14.698], [1.256, 3.138, 20.982], [3.008, 4.556, 21.463], [1.256, 1.893, 22.57], [8.262, 7.138, 22.573], [0.862, 10.419, 15.232], [6.508, 4.557, 21.463], [8.254, 9.129, 18.716], [3.06, 10.207, 19.42], [8.278, 2.919, 18.89], [1.764, 1.878, 14.871], [1.677, 6.803, 19.235], [7.957, 7.348, 18.093], [8.267, 8.387, 20.99], [6.536, 1.852, 18.766], [1.258, 5.666, 21.183], [10.009, 9.802, 21.476], [1.259, 8.387, 20.99], [1.243, 0.428, 18.766], [9.928, 4.404, 19.401], [10.012, 8.434, 22.952], [3.007, 8.436, 22.946], [8.257, 1.891, 22.568], [3.005, 3.188, 22.938], [5.16, 7.45, 16.976], [3.715, 8.75, 16.206], [10.006, 3.187, 22.943], [4.756, 0.417, 21.179], [0.744, 4.146, 16.572], [5.723, 0.719, 13.171], [7.046, 4.548, 19.197], [5.154, 9.041, 14.926], [6.718, 5.865, 17.759], [0.2, 3.276, 14.758], [4.759, 5.67, 21.175], [2.397, 4.964, 19.208], [6.505, 3.187, 22.934], [7.531, 1.003, 15.3], [3.005, 9.804, 21.472], [5.6, 0.411, 15.147], [3.012, 5.993, 22.991], [9.708, 6.959, 15.095], [8.259, 0.414, 21.184], [2.311, 7.543, 15.433], [2.338, 2.035, 18.343], [4.876, 5.849, 18.587], [3.007, 0.747, 22.994], [7.079, 5.011, 16.001], [1.255, 0.415, 21.185], [4.754, 3.144, 20.98], [6.507, 9.805, 21.471], [1.364, 9.913, 17.041], [6.509, 5.994, 22.99], [3.216, 7.621, 18.233], [8.263, 3.138, 20.982], [8.26, 5.667, 21.179], [0.894, 6.202, 15.739], [5.0, 0.648, 18.9], [4.756, 1.893, 22.564], [4.76, 7.14, 22.569], [10.008, 5.992, 22.995], [10.009, 4.553, 21.468], [6.418, 9.763, 19.344], [1.259, 7.139, 22.574], [0.948, 4.925, 14.146], [6.51, 8.436, 22.943], [2.936, 10.417, 14.949], [4.758, 8.392, 20.987], [6.505, 0.747, 22.992], [1.036, 3.552, 18.499], [8.468, 10.266, 17.096], [10.219, 1.896, 18.754], [4.403, 6.937, 18.004], [5.099, 1.665, 12.492], [10.111, 9.177, 14.407], [10.092, 9.657, 19.385], [3.035, 1.33, 14.974], [5.862, 2.696, 11.931], [8.433, 3.382, 16.992], [8.235, 7.241, 9.241], [8.415, 7.949, 13.372], [4.216, 1.919, 15.128], [8.606, 0.662, 16.081], [9.852, 1.204, 15.722], [4.732, 10.481, 17.077], [9.426, 8.017, 14.321], [8.235, 2.099, 13.82], [8.042, 4.059, 15.871]]}, "structure_after_r2SCAN": {"cell_angstrom": [10.5, 10.5, 28.0], "elements": "O O O Si O O Si O O Si Si Si O O Si Si O Si O Si O Si Si Si O O Si O Si O O O Si Si O O Si O O Si O O Si O O O O O O O O O O Si O Si Si O O Si O O O O O O O O Si O O O O O O O Hf Hf Hf Hf Hf Hf O Hf O Hf O O O O Hf O Hf O O O Hf O O Hf O O O O O O Hf Hf O O O O Hf Hf O O O O O O O O O O Hf O O O O O Hf Hf Hf Hf O Hf O Hf O O O O O Hf O O B B O O B O O Li O O B O O B Li B", "tags": "100100001000001110111101111100100010100001000010111100110001100001110101211222212111111212221122221122111111212121212111212221212211222212121221111111111111111111", "positions_angstrom": [[1.303, -0.002, 12.51], [1.394, 6.51, 7.259], [8.62, 4.161, 5.002], [0.636, 6.705, 10.74], [8.257, 10.079, 8.542], [5.277, 7.773, 5.474], [3.845, 8.242, 6.042], [9.301, 0.424, 6.44], [5.031, 8.291, 10.011], [4.896, 7.31, 8.752], [1.675, 0.043, 8.628], [8.517, 4.153, 8.13], [9.757, 8.275, 7.173], [2.667, 0.768, 7.591], [8.52, 10.321, 10.203], [7.03, 2.491, 10.886], [3.74, 1.636, 12.225], [6.628, 7.547, 6.328], [4.392, 5.866, 9.291], [2.015, 9.428, 11.534], [3.955, 2.034, 9.638], [7.598, 7.874, 12.073], [4.367, 3.67, 6.045], [4.679, 8.043, 11.618], [9.962, 0.344, 10.74], [10.071, 5.663, 11.411], [8.578, 5.132, 11.023], [1.057, 8.092, 11.458], [2.022, 5.938, 5.877], [6.277, 7.185, 7.895], [8.179, 8.826, 10.819], [3.202, 4.806, 5.91], [3.911, 0.792, 6.58], [8.727, 9.536, 7.091], [6.474, 2.798, 9.374], [3.847, 7.892, 7.646], [0.425, 1.218, 11.811], [3.892, 2.138, 5.622], [4.679, 3.568, 7.634], [0.535, 7.675, 7.98], [0.061, 2.708, 6.171], [8.148, 3.609, 11.348], [7.195, 4.681, 5.672], [7.486, 8.92, 6.26], [1.434, 8.998, 8.224], [0.747, 5.16, 5.16], [10.127, 1.988, 12.936], [3.81, 9.864, 5.799], [10.353, 7.153, 9.357], [7.521, 0.954, 10.761], [6.075, 8.267, 12.356], [1.508, 2.185, 10.99], [7.202, 4.192, 7.21], [10.064, 4.243, 5.822], [7.589, 6.386, 11.341], [3.499, 5.56, 10.64], [5.148, 2.332, 8.563], [7.341, 6.294, 5.611], [0.371, 0.977, 8.426], [3.125, 2.465, 10.985], [2.206, 10.263, 10.129], [2.702, 7.331, 5.287], [9.688, 4.899, 7.273], [8.979, 2.593, 8.247], [5.714, 4.137, 5.194], [1.975, 5.973, 10.272], [3.44, 4.048, 11.104], [8.395, 5.129, 9.391], [9.943, 1.676, 7.295], [4.134, 6.521, 11.771], [5.21, 1.019, 7.576], [3.489, 9.032, 12.033], [10.065, 0.447, 22.97], [0.596, 6.477, 17.713], [8.721, 3.54, 14.677], [1.316, 2.84, 20.954], [3.068, 4.257, 21.436], [1.316, 1.595, 22.542], [8.321, 6.839, 22.545], [0.907, 10.219, 15.27], [6.568, 4.258, 21.435], [8.299, 8.83, 18.711], [3.119, 9.921, 19.388], [8.342, 2.675, 18.867], [1.755, 1.69, 14.877], [1.675, 6.525, 19.239], [7.964, 7.062, 18.095], [8.327, 8.089, 20.963], [6.62, 1.583, 18.741], [1.317, 5.368, 21.155], [10.068, 9.504, 21.448], [1.319, 8.089, 20.962], [1.297, 0.154, 18.789], [9.988, 4.138, 19.366], [10.071, 8.136, 22.925], [3.067, 8.138, 22.918], [8.317, 1.592, 22.54], [3.065, 2.89, 22.911], [5.201, 7.265, 17.037], [3.753, 8.536, 16.285], [10.066, 2.888, 22.916], [4.816, 0.119, 21.152], [0.779, 3.944, 16.573], [5.69, 0.593, 13.154], [7.078, 4.286, 19.185], [5.143, 8.839, 14.932], [6.724, 5.574, 17.74], [0.227, 3.112, 14.787], [4.819, 5.372, 21.147], [2.418, 4.699, 19.158], [6.564, 2.889, 22.906], [7.516, 0.703, 15.314], [3.065, 9.506, 21.444], [5.565, 0.21, 15.15], [3.072, 5.695, 22.964], [9.772, 6.789, 15.052], [8.319, 0.116, 21.156], [2.38, 7.309, 15.463], [2.378, 1.752, 18.307], [4.845, 5.482, 18.457], [3.066, 0.449, 22.967], [7.061, 4.787, 15.94], [1.315, 0.117, 21.157], [4.814, 2.846, 20.952], [6.566, 9.507, 21.444], [1.426, 9.644, 17.039], [6.568, 5.696, 22.963], [3.23, 7.319, 18.256], [8.323, 2.84, 20.954], [8.319, 5.369, 21.152], [0.939, 6.008, 15.759], [5.067, 0.41, 18.923], [4.815, 1.595, 22.536], [4.82, 6.842, 22.542], [10.068, 5.694, 22.968], [10.068, 4.255, 21.44], [6.473, 9.504, 19.311], [1.319, 6.84, 22.546], [0.984, 4.734, 14.139], [6.57, 8.137, 22.916], [2.964, 10.255, 14.964], [4.818, 8.094, 20.96], [6.564, 0.449, 22.964], [1.096, 3.273, 18.489], [8.535, 9.942, 17.057], [10.26, 1.622, 18.718], [4.414, 6.644, 17.992], [5.093, 1.572, 12.504], [10.291, 8.966, 14.274], [10.152, 9.362, 19.354], [3.041, 1.171, 14.981], [5.863, 2.611, 11.953], [8.456, 3.196, 16.972], [8.198, 7.231, 9.379], [8.464, 7.836, 13.366], [4.212, 1.775, 15.11], [8.616, 0.36, 16.068], [9.836, 0.948, 15.674], [4.754, 10.299, 17.066], [9.533, 7.849, 14.273], [8.338, 1.817, 13.949], [8.049, 3.857, 15.846]]}, "run_times": ["melt and quench of 2 cells with the learned potential PET-MAD, 64 runs (162 atoms): 2,270 to 5,914 s each on 4 vCPUs (AMD EPYC, Intel Xeon).", "r²SCAN relaxation, 128 runs (162 atoms): 100 to 643 s each on 16 vCPUs (AMD EPYC, Intel Xeon).", "HSE06 single point, 4 runs (162 atoms): 391 to 588 s each on 16 vCPUs (AMD EPYC)."]}